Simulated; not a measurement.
{"formula": "Ni4Sn", "space_group": "Imma", "property": "Bader charges", "method": {"name": "r²SCAN, with Bader's analysis of the density", "program": "our DFT code", "known_error": "In our tests on over 100 crystals, our DFT code's and VASP's mean charges of an element differed by 0.01 e in the median, and by about 0.3 e at most, in perchlorates, where our DFT code's match a calculation with all the electrons."}, "notes": ["A Bader charge is not an oxidation state: in a salt it's usually smaller, and in an alloy it also counts how the atoms share the space.", "Our own script averages the atoms' charges, and gives any maximum of the density on a bond between two like atoms of a non-metal or metalloid to those atoms.", "Electrons between the atoms, as in an electride, count as an atom's unless the density has a maximum there.", "The values leave out spin–orbit coupling."], "caution": "The crystal's structure or ground state is in some doubt; see the notes after the results.", "values": {"mean_charges_e": {"Ni": -0.14, "Sn": 0.55}, "mean_basin_volumes_Å3": {"Ni": 11.5, "Sn": 15.2}}, "structure": {"cell": {"a": 3.919, "b": 5.137, "c": 12.207}, "sites": [["Ni", "4a", 0, 0, 0], ["Ni", "4e", 0, 0.25, 0.3909], ["Ni", "8h", 0, 0.0206, 0.1976], ["Sn", "4e", 0, 0.25, 0.6079]], "relaxed_in": "r²SCAN", "starting_structure": "a calculated one from the Alexandria database"}, "ground_state": {"method": "r²SCAN", "program": "our DFT code", "energy_above_hull_meV_per_atom": 73, "magnetic_order": "ferromagnetic"}, "notes_on_the_results": {"notes": ["The remaining notes are on the crystal's structure and ground state.", "DFT often gives a metal weak moments that the real one lacks, so this one's may not be real."]}, "run_times": {"this_property": ["Our DFT code, r²SCAN single point with Bader charges (10 atoms, 800 k-points, spin-polarised): 37 s on 16 vCPUs (AMD EPYC)."]}}